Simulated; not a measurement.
{"formula": "Rb3KRh2O6", "space_group": "C2/m", "property": "magnetic ground state among collinear orders", "method": {"name": "r²SCAN", "program": "dft", "known_error": "On insulators without a U in our tests, it told rightly whether a magnet has a net moment or is an antiferromagnet in 124 of 135, missed measured ordered moments by 0.4 μB on average, and gave an order to 9 of 22 that really have none. Its competing phases and elements may have used any of our builds. Put on one zero, their energies agreed within 0.13 meV per atom in nine of ten, but about one magnetic run in fifty ended in another state."}, "notes": ["The moments are spins alone, and a site's is that within a sphere whose radius is about 0.4 of its atom's shortest bond. That holds only a third to three quarters of a 4d or 5d ion's spin.", "A label such as O2 counts that element's sites, in the structure's order."], "caution": "Some of these results are doubtful; see the notes after them.", "values": {"magnetic_order": "antiferromagnetic", "kind_of_order_is_decided_in_this_method": false, "net_moment_μB_per_formula_unit": 0.0, "site_moments_μB": {"Rh": [0.42, -0.42], "O2": [0.19, -0.19], "O1": [0.04, -0.04]}, "list_of_orders_from_another_structure_or_filling": [{"order": "spins opposed in all of the Rh–Rh pairs at 4.54 Å, none at 5.10 Å and all at 5.47 Å", "energy_meV_per_magnetic_atom": -0.4}, {"order": "the ground state's order (spins opposed in all of the Rh–Rh pairs at 4.54 Å, all at 5.10 Å and all at 5.47 Å)", "energy_meV_per_magnetic_atom": -0.3}, {"order": "parallel spins", "energy_meV_per_magnetic_atom": 0}, {"order": "spins opposed in all of the Rh–Rh pairs at 4.54 Å, all at 5.10 Å and none at 5.47 Å", "energy_meV_per_magnetic_atom": 0.0}]}, "structure": {"cell": {"a": 11.031, "b": 6.581, "c": 7.401, "beta": 101.81}, "sites": [["Rb", "2a", 0, 0, 0], ["Rb", "4i", 0.3229, 0, 0.7352], ["K", "2c", 0, 0, 0.5], ["Rh", "4i", 0.3355, 0, 0.2584], ["O", "4i", 0.1937, 0, 0.3471], ["O", "8j", 0.1047, 0.2591, 0.7783]], "relaxed_in": "r²SCAN", "starting_structure": "a calculated one from the Alexandria database"}, "ground_state": {"method": "r²SCAN", "program": "dft", "energy_above_hull_meV_per_atom": 88}, "notes_on_the_results": {"notes": ["By their coarse meshes of k-points, the list's energies can be several meV off.", "The runs in the list of orders had another structure, spin state or filling of the orbitals than the ground state, so their energies don't measure the coupling of its spins.", "The lowest orders that were compared lie within 1 meV per magnetic atom of each other, so in this method the crystal would order only below about 10 K, if at all, unless other pairs of spins couple more strongly.", "The crystal's relaxation moved far from the starting structure.", "The crystal's relaxation began in space group P-3m1 with 12 atoms in the primitive cell, and didn't keep that symmetry.", "The magnetic order is undecided, since the lowest states are too close to rank with confidence. One of them has a net moment of 2.0 μB per formula unit, and the values are for another. Spins are opposed in all of the Rh–Rh pairs at 4.54 Å and in all at 5.10 Å. The spins form alternating (001) layers, 3.5 to 3.7 Å apart.", "This is the lowest state found from 17 collinear starts. The list's distances and energies, per Rh, are from rougher runs with fewer k-points, on one structure close to the final one. With the two compared states relaxed and with the full k-points, this state lies 0.3 meV per Rh below parallel spins. The gap depends on the order: in r²SCAN and on the same k-points, another state, with a net moment of 2.0 μB per formula unit, has a gap that is 0.10 eV narrower. The list leaves out further states, from 0.0 up.", "The starting structure's symmetry leaves electrons in a partly filled degenerate level, so strains that split it were tried too, and led to this state.", "Parallel spins gain 237 meV per Rh on leaving the crystal's symmetry, under which the electrons share a degenerate level's orbitals equally. That comes from filling some of those orbitals rather than others, together with the distortion, and mostly from the filling if the atoms hardly move. The comparison of the orders allows for it.", "Without a U, the gap in r²SCAN of a compound with moments on an open d shell can be several times too narrow.", "The ground state leaves out spin–orbit coupling, which is strong on Rh, and can change or remove the moments, and with them the order and any gap."]}}